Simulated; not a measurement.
{"formula": "GaS", "space_group": "P6_3/mmc", "property": "Raman spectrum", "method": {"name": "harmonic modes at Γ, from force constants by displacements in r²SCAN+rVV10, and Born charges and Raman tensors by perturbation theory in r²SCAN, with Placzek's formula for a powder's areas at 532 nm and 300 K, off resonance", "program": "The DFT code, with our own scripts for the modes, their symmetries and their areas", "known_error": "In our tests on 40 insulators, half of 110 measured Raman lines were met within 1.4%, and nine in ten within 7%; the line of largest area was the one that is measured strongest in 8 of 10 crystals (whose spectra we took from memory), and no efficiency was set against a measured one."}, "notes": ["Strongest means of largest area. Widths aren't calculated, and a narrow line may stand taller.", "Only a few kinds of bond are examined in naming a mode's motion, so it may also stretch others.", "The remaining notes are on the crystal's structure and ground state.", "The gap in r²SCAN+rVV10 is typically 20 to 30% too narrow, by our tests."], "caution": "Some of these results are doubtful; see the notes after them.", "values": {"lines_allowed_by_symmetry": 6, "strongest_line_cm-1": 189, "strongest_line_percent_of_area": 60, "strongest_line_efficiency_1e-9_per_cm_per_sr": 1800, "total_efficiency_1e-9_per_cm_per_sr": 3100, "lines": [{"frequency_cm-1": 23, "symmetry": "E2g", "area_percent_of_strongest": null, "kinetic_energy_and_motion": "Ga 69%, S 31%"}, {"frequency_cm-1": 75, "symmetry": "E1g", "area_percent_of_strongest": 22, "kinetic_energy_and_motion": "Ga 72%, S 28%"}, {"frequency_cm-1": 189, "symmetry": "A1g", "area_percent_of_strongest": 100, "kinetic_energy_and_motion": "S 52%, Ga 48%"}, {"frequency_cm-1": 292, "symmetry": "E1g", "area_percent_of_strongest": 6, "kinetic_energy_and_motion": "S 72%, Ga 28%; stretches Ga–S"}, {"frequency_cm-1": 296, "symmetry": "E2g", "area_percent_of_strongest": "<1", "kinetic_energy_and_motion": "S 69%, Ga 31%; stretches Ga–S"}, {"frequency_cm-1": 366, "symmetry": "A1g", "area_percent_of_strongest": 40, "kinetic_energy_and_motion": "Ga 52%, S 48%"}], "optical_modes_by_where_symmetry_allows_them": {"Raman": "2A1g + 2E1g + 2E2g", "infrared": "A2u + E1u", "neither Raman nor infrared": "2B1g + 2B2u + 2E2u"}, "mean_electronic_permittivity": 5.86}, "measured": ["The measured highest Raman-active phonon that isn't an LO mode is 359 cm⁻¹, by Raman spectroscopy, on an as-grown crystal (Aitzhanov et al., Materials, 2022).", "A measured frequency includes anharmonicity, which a harmonic one leaves out, and a mode that the measurement doesn't see can lie higher.", "Measured: electronic permittivity 7.2 (in the basal plane, at 295 K, by far-infrared transmission, on a single crystal).", "Measured: electronic permittivity 5.3 (hexagonal, along c)."], "structure": {"cell": {"a": 3.579, "c": 15.566}, "sites": [["Ga", "4f", "1/3", "2/3", 0.1717], ["S", "4f", "1/3", "2/3", 0.6029]], "relaxed_in": "r²SCAN+rVV10", "starting_structure": "a measured one from the Crystallography Open Database"}, "ground_state": {"method": "r²SCAN+rVV10", "program": "dft", "energy_above_hull_meV_per_atom": 0, "magnetic_order": "none"}, "notes_on_the_results": {"notes": ["Its lines under 50 cm⁻¹ aren't counted among the strongest, in the shares or in the efficiencies. They lie close to the laser's own line, and their areas go nearly as the inverse square of an unsure frequency. As calculated, and in percent of the strongest line above 50 cm⁻¹, the area is 4 at 23 cm⁻¹.", "In the vibration at 189 cm⁻¹, with the largest move of an atom taken as 0.1 Å, the first-order changes of length include +0.02 Å for Ga–S (2.33 Å long) and +0.13 Å for Ga–Ga (2.44 Å long).", "With a least direct gap of only 2.24 eV in r²SCAN+rVV10, the Raman strengths are rough, and in our test a gap of 1.2 eV gave ZnO the wrong strongest line. They grow fast as a gap narrows, so any error in the gap shows in them, and a laser of 2.33 eV that is near the real gap, or above it, gives other strengths, by resonance.", "A separate calculation of its harmonic spectrum, by frozen waves, found no imaginary mode at its own wavevectors."]}, "run_times": {"this_property": ["r²SCAN+rVV10 finite-difference Γ-point phonons with their ground state (8 atoms, 128 k-points): 15 s on 16 vCPUs (AMD EPYC).", "r²SCAN DFPT permittivity and Born charges with their ground state (8 atoms, 128 k-points, further k-points of its own for the field's response): 23 s on 16 vCPUs (AMD EPYC).", "r²SCAN DFPT Raman tensors and χ⁽²⁾ with their ground state (8 atoms, 98 k-points, 507-point k-mesh for the density and further k-points of its own for the field's response): 50 s on 16 vCPUs (AMD EPYC).", "Together these used 23 vCPU-minutes."]}}